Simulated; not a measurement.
{"reaction": "Al(NMe2)2(OH) → Al(NMe2)2 + OH", "what": "Loss of OH from bis(dimethylamido)(hydroxo)aluminium as a radical, in the gas", "ligands": {"NMe2": "dimethylamido", "OH": "hydroxo"}, "about": "Each species is calculated as one uncharged molecule in vacuum, in its lowest form found, whatever its form in a real solid, liquid or vapour. Molecules are chosen to fill series, and some have never been made.", "series": ["Loss of OH from M(NMe2)2(OH) as a radical, in the gas", "Loss of X from Al(NMe2)2X as a radical, in the gas", "Loss of OH from Al(OH)Z2 as a radical, in the gas", "Loss of OH from Al(OH)ₙ(NMe2)₃₋ₙ as a radical, in the gas"], "method": {"program": "The DFT code, in Gaussian basis sets, with all electrons and scalar relativity (X2C).", "structures": "Shapes, conformers and spins were searched with the learned potential OrbMol-v2. The lowest few of each spin were then relaxed in PBE0-D3(BJ), which also gave the harmonic vibrations. That used x2c-TZVPPall on C and H, and the energies' basis on other atoms.", "energies": "Single points on those structures, each with a search for lower electronic states, in x2c-TZVPPall (quadruple zeta from K on) with added diffuse functions, and with no counterpoise correction. Open shells are unrestricted, and so is a singlet where that lowers it. Each species has the spin that is lowest in ωB97M-V, which is the main method. ωB97M(2) is a double hybrid.", "CCSD(T)": "On restricted Hartree–Fock orbitals, in x2c-TZVPPall, plus MP2's change on going to x2c-QZVPPall with added diffuse functions. Hf to Hg instead have cc-pwCVTZ-PP and cc-pwCVQZ-PP, with core potentials. The valence is correlated, with any shells just under it, and the rest is frozen. It isn't extrapolated to a complete basis.", "thermal_terms": "An ideal gas at 1 bar, of rigid rotors with PBE0-D3(BJ)'s unscaled harmonic vibrations. The entropy of modes under about 100 cm⁻¹ is damped by Grimme's formula. Only one conformer counts, so entropies and free energies of floppy molecules are rough. All the methods share these terms, and the spin–orbit shift.", "charges_and_bond_orders": "Intrinsic charges and spin populations come from the DFT code's own form of intrinsic atomic orbitals, and bond orders are Wiberg–Mayer indices in similar orbitals.", "spin_orbit_coupling": "Only degenerate radicals' first-order lowering is counted, from their PBE0 orbitals, or for a free atom from the DFT code's built-in PBE atom."}, "check_against_measurements": "This reaction counts as unchecked, as the check had too few cases like it. On 36 measured main-group bond enthalpies (nearly all to H, halogens or alkyls, and none of them to Ga or In), ωB97M-V is off by a mean of 10 kJ/mol (3.1%), and passes the marks that were set beforehand.", "check_of_the_search": "Of 139 random reactions that were searched again, with 2.5 times the effort and other random starts, 0 of 263 species and 2 of 32 saddles came out over 4 kJ/mol lower. The largest fall in a barrier was 41 kJ/mol (13%). The reaction enthalpies moved by a mean of 0.1 kJ/mol (0.04%). That leaves out 1 whose repeat hadn't ended.", "products_less_reactants": {"enthalpy_at_298_K_kJ_per_mol": {"ωB97M-V": 548.4, "PBE0-D3(BJ)": 515.4, "r²SCAN-D4": 516.9, "ωB97M(2)": 539.1, "CCSD(T)": 539.8}, "agreement": "The 5 values agree on its sign. They span 33 kJ/mol, or 6% of ωB97M-V's.", "its_parts_kJ_per_mol": {"ωB97M-V electronic energy": 560.2, "spin–orbit shift": -0.8, "PBE0-D3(BJ) zero-point energy": -15.5, "heating to 298 K": 4.5}, "PBE0-D3(BJ)_entropy_at_298_K_J_per_mol_K": 151, "ωB97M-V_Gibbs_energy_at_1_bar_kJ_per_mol": {"298 K": 503, "500 K": 473, "700 K": 442}, "D3(BJ)_dispersion's_part_of_PBE0's_value_kJ_per_mol": 4.1}, "the_broken_bond_in_PBE0-D3(BJ)": {"ligand": "OH", "distances_Å": {"Al–O": 1.701}, "bond_order": 0.79, "relaxed_force_constant_N_per_m": 385, "ligand's_intrinsic_charge_e": -0.51, "ligand's_Bader_charge_e": -0.85, "electronic_energy_to_part_the_unrelaxed_fragments_kJ_per_mol": 529, "their_relaxation_afterwards_kJ_per_mol": {"the rest": -1, "the ligand": -1}}, "ceilings_on_the_rate": {"method": "A rough ceiling, as no path was searched: the equilibrium constant, times the rate at which the two products would rejoin if every collision of hard spheres 5 Å across did so, and at most kT/h. A barrier to rejoining, a change of spin or the need to line up makes the real rate lower, perhaps by powers of ten. It's the forward rate alone, in the high-pressure limit, so a small molecule at a reactor's pressure can be far slower, and a surface far faster. The rates aren't checked against measurements, and an error of 10 kJ/mol changes one 8-fold at 300 °C. The methods share their entropies, whose error can be tenfold too, and isn't in the spread.", "200 °C": {"log10_of_the_rate_per_s": {"ωB97M-V": -42.6, "PBE0-D3(BJ)": -39.0, "r²SCAN-D4": -39.2, "ωB97M(2)": -41.6, "CCSD(T)": -41.7}, "spread_across_methods_in_powers_of_ten": 3.6, "in_ωB97M-V": {"set_by": "the products' parting", "ΔH_kJ_per_mol": 548, "log10_of_the_prefactor_of_exp(−ΔH/RT)_per_s": 17.9}}, "300 °C": {"log10_of_the_rate_per_s": {"ωB97M-V": -32.1, "PBE0-D3(BJ)": -29.1, "r²SCAN-D4": -29.2, "ωB97M(2)": -31.3, "CCSD(T)": -31.3}, "spread_across_methods_in_powers_of_ten": 3.0, "in_ωB97M-V": {"set_by": "the products' parting", "ΔH_kJ_per_mol": 547, "log10_of_the_prefactor_of_exp(−ΔH/RT)_per_s": 17.8}}, "400 °C": {"log10_of_the_rate_per_s": {"ωB97M-V": -24.7, "PBE0-D3(BJ)": -22.2, "r²SCAN-D4": -22.3, "ωB97M(2)": -24.0, "CCSD(T)": -24.1}, "spread_across_methods_in_powers_of_ten": 2.6, "in_ωB97M-V": {"set_by": "the products' parting", "ΔH_kJ_per_mol": 547, "log10_of_the_prefactor_of_exp(−ΔH/RT)_per_s": 17.7}}}, "species": [{"species": "Al(NMe2)2(OH)", "name": "bis(dimethylamido)(hydroxo)aluminium", "formula": "C4H13AlN2O", "spin": "singlet", "starts_relaxed": {"by the learned potential": 32, "by DFT, until clearly higher": 1}, "in_PBE0-D3(BJ)": {"bonds_to_the_centre": [{"ligand": "NMe2", "count": 2, "distances_Å": {"Al–N": 1.768}, "bond_order": 0.86, "relaxed_force_constant_N_per_m": 391, "ligand's_intrinsic_charge_e": -0.39}, {"ligand": "OH", "count": 1, "distances_Å": {"Al–O": 1.701}, "bond_order": 0.79, "relaxed_force_constant_N_per_m": 385, "ligand's_intrinsic_charge_e": -0.51}], "angles_degrees": {"N–Al–N": [123], "N–Al–O": [116, 121]}, "centre's_charge_e": {"intrinsic": 1.31, "Bader": 2.46}, "dipole_moment_D": 1.32, "highest_filled_level_eV": -5.97, "orbital_gap_eV": 5.5, "zero_point_energy_kJ_per_mol": 468.8, "entropy_at_298_K_J_per_mol_K": 445, "strongest_harmonic_infrared_bands_[cm⁻¹,km/mol]": [[611, 155], [1032, 271], [1227, 154], [2972, 376], [3003, 209]], "atoms_Å": "Al 0.000 0.000 0.000; C 1.766 -2.055 0.917; N 0.580 -1.259 1.098; C -0.155 -1.635 2.283; H 1.526 -3.127 0.887; H 2.269 -1.808 -0.019; H 2.488 -1.910 1.734; H -1.067 -1.043 2.377; H 0.442 -1.487 3.194; H -0.447 -2.694 2.255; C 2.473 0.830 -1.173; N 1.033 0.779 -1.214; C 0.502 1.467 -2.365; H 2.929 0.316 -2.031; H 2.857 0.365 -0.263; H 2.836 1.867 -1.188; H -0.589 1.418 -2.383; H 0.864 1.026 -3.305; H 0.788 2.528 -2.374; O -1.638 0.428 0.167; H -2.019 1.226 -0.187"}}, {"species": "Al(NMe2)2", "name": "bis(dimethylamido)aluminium", "formula": "C4H12AlN2", "spin": "doublet", "⟨S²⟩_in_ωB97M-V": 0.751, "starts_relaxed": {"by the learned potential": 32, "by DFT, until clearly higher": 1}, "in_PBE0-D3(BJ)": {"bonds_to_the_centre": [{"ligand": "NMe2", "count": 2, "distances_Å": {"Al–N": 1.789}, "bond_order": 0.92, "relaxed_force_constant_N_per_m": 346, "ligand's_intrinsic_charge_e": -0.38}], "angles_degrees": {"N–Al–N": [119]}, "centre's_charge_e": {"intrinsic": 0.76, "Bader": 1.62}, "centre's_intrinsic_spin_population": 0.88, "dipole_moment_D": 0.51, "highest_filled_level_eV": -5.34, "orbital_gap_eV": 3.35, "zero_point_energy_kJ_per_mol": 430.8, "entropy_at_298_K_J_per_mol_K": 413, "strongest_harmonic_infrared_bands_[cm⁻¹,km/mol]": [[1014, 258], [1224, 94], [1308, 84], [2974, 440], [3006, 191]], "atoms_Å": "Al 0.000 0.000 0.000; C 2.377 0.452 -1.540; N 0.941 0.337 -1.484; C 0.338 0.416 -2.792; H 2.821 0.311 -0.553; H 2.694 1.436 -1.914; H 2.813 -0.304 -2.208; H 0.728 -0.359 -3.467; H 0.528 1.388 -3.268; H -0.745 0.286 -2.729; C 1.670 1.468 1.812; N 0.688 0.434 1.593; C 0.233 -0.155 2.828; H 1.286 2.247 2.487; H 1.945 1.953 0.874; H 2.588 1.070 2.267; H 1.053 -0.650 3.368; H -0.194 0.598 3.506; H -0.538 -0.907 2.640"}}, {"species": "OH", "name": "hydroxyl radical", "formula": "HO", "smiles": "[OH]", "spin": "doublet", "⟨S²⟩_in_ωB97M-V": 0.753}], "run_times": ["search over shapes, conformers and spins, with the learned potential OrbMol-v2, 3 runs (2 to 21 atoms): 14 to 162 s each on 4 vCPUs (AMD EPYC, Intel Xeon).", "PBE0-D3(BJ) relaxations and vibrations, in the DFT code, 2 runs (19 to 21 atoms): 102 to 115 s each on 8 vCPUs (AMD EPYC).", "single points in four functionals, with PBE0's charges and bond orders, in the DFT code, 2 runs (19 to 21 atoms): 70 to 133 s each on 8 vCPUs (AMD EPYC, Intel Xeon).", "PBE0-D3(BJ) relaxations and vibrations, in the DFT code (2 atoms): 5 s on 4 vCPUs (AMD EPYC).", "single points in four functionals, with PBE0's charges and bond orders, in the DFT code (2 atoms): 8 s on 4 vCPUs (AMD EPYC).", "CCSD(T) in a triple-zeta basis, and MP2 in a quadruple-zeta one, in the DFT code, 2 runs (19 to 21 atoms): 426 to 989 s each on 16 vCPUs (AMD EPYC).", "CCSD(T) in a triple-zeta basis, and MP2 in a quadruple-zeta one, in the DFT code (2 atoms): 3 s on 4 vCPUs (AMD EPYC).", "PBE0-D3(BJ) single points of the two unrelaxed fragments, in the DFT code (19 atoms): 8 s on 4 vCPUs (AMD EPYC)."]}